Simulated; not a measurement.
{"subject": "A step of wet etching: the Si–C bond of SiF₃–CH₃, attacked in water by H₂O₂, as an oxidant, with 3 further water molecules", "context": "The cluster is a free molecule that stands for one site of a low-k organosilicate, with no lattice to hold it. The etchant is met in peroxide baths. Clusters and etchants are crossed systematically, so this needn't be a workable etch, and one step's rate isn't a film's etch rate.", "cluster_smiles": "F[Si:1](F)(F)[CH3:2]", "etchant_smiles": "[OH:3][OH:4]", "numbered_atoms": "1 is the centre, 2 leaves it, and 3 or an atom like it attacks, and parts from 4. Protons on N, O, S and halogens are free to move, so the names are of the starting forms.", "total_charge": 0, "method": {"search": "A learned potential (OrbMol-v2), with a correction for the solvent that we fitted to DFT, searched at random for the complexes, intermediates and saddles, with protons passing directly or by way of the other molecules. It kept only paths on which the named etchant breaks the named bond, though a water may bind the centre too, and which leave the cluster's other bonds whole. So an attack by another of the molecules, on another bond or on a capping group may be faster. Most of that search ran on a quicker network that we taught to copy the potential, which then refined the lowest. All structures are closed shells, so no path by way of radicals, or of the solid's own electrons and holes, was searched.", "structures_and_vibrations": "B3LYP-D4 in PySCF, in a C-PCM continuum of water with SMD's radii (but at least 2 Å for metals), then converged the lowest candidates, followed each saddle downhill to both its ends by relaxations in short steps, and gave the vibrations, by differences of its forces. Its basis is def2-SVP on H to F, and def2-TZVP on heavier atoms without the main groups' f functions, with diffuse functions on N, chalcogens and halogens. Every structure, vibration and energy here is from DFT or beyond. ", "energies": "Final energies are single points by PySCF, in the def2-TZVPD basis with density fitting, in SMD's continuum of water at 25 °C, with SMD18's radii for Br and I and at least 2 Å for each metal. Elements past Kr have def2's scalar-relativistic core potentials, and there is no other relativity, no spin–orbit coupling and no counterpoise correction. The second continuum is C-PCM, with 1.2 times the van der Waals radii (1.32 Å for H, and at least 2.4 Å for metals) and no surface tensions. The values in a vacuum are on the same structures. There most ions with two or more negative charges don't bind their last electrons, which only the basis holds in. CCSD(T) is a composite estimate of its basis limit in a vacuum, with ωB97M-V's solvation energy added: Hartree–Fock in quadruple zeta, MP2's correlation extrapolated from triple and quadruple zeta (both by PySCF), and Psi4's DLPNO-CCSD(T) less its local MP2 in triple zeta, with its normal cut-offs, but for a tight one on pairs and looser ones on triples. The bases are jun-cc-pV(n+d)Z for H, B to F and Al to Cl, cc-pwCVnZ for the d block, and aug-cc-pwCVnZ less its highest diffuse shell for the heavier p block, with core potentials from Cu on. The d block's outer cores and the heavier p block's d shells are correlated, and other cores are frozen. On 14 small reactions of ours, the local approximation was 0.014 eV (0.6% of their mean size) from canonical CCSD(T) on average, and at most 0.04 eV (3%), and bound every complex a little too weakly.", "charges_and_bond_orders": "Charges, Wiberg's bond orders (both in intrinsic atomic orbitals) and frontier levels are ωB97M-V's in SMD. Atoms are numbered by their lines in that point's own structure, and angles are in degrees.", "free_energies": "A free energy adds to each method's energy the zero-point and thermal terms of a rigid rotor and harmonic oscillator, with Grimme's free-rotor entropy for soft modes, at 1 mol/L. Each state is the lowest arrangement that was found for it, with no symmetry number or entropy of conformers, so values are for one bond. Changes of conformer and of hydrogen bonds, the moves of protons away from an intermediate's centre or within the reactants' and products' complexes, and a metal's uptake of water are all taken to be fast.", "barriers_and_rates": "The barrier is the largest rise in free energy along the path, from the separate reactants, their complex, or any intermediate that is reached before that rise's top. B3LYP-D4, with estimated thermal terms, judges which minima off the path are so reached. But where such a minimum seemed deep enough to raise the barrier, and its way in lay within about 30 kJ/mol of that top, ωB97M-V at 25 °C settles it for all methods. Every method's barrier is along the path that is lowest by ωB97M-V, which needn't be its own lowest. Rates are Eyring's, with no tunnelling or recrossing. The continuum is that of pure water at 25 °C at every temperature, which is a rough stand-in for a hot or concentrated bath, and its own entropy is counted in the energy. Bringing molecules together costs a gas's entropy here, so a barrier from the separate reactants probably grows too fast with temperature, by roughly 15 kJ/mol in 100 K, and these rates give no reliable activation energy."}, "known_errors": "These calculations missed their check against measurements, in every method. On 31 measured rates of molecules in water, ωB97M-V's barriers are 13 kJ/mol (17%) off on average, which is over a hundredfold in rate. It orders 49 of 53 clearly different pairs of molecules' rates rightly, but its differences are about as far off as the measured ones are large. Against 19 etch rates of Si, Ge and their compounds, each taken as one site's barrier, it's 27 kJ/mol (30%) off, and orders only 16 of 21 clear pairs rightly, so it doesn't predict selectivities. Its 22 activation energies are 30 kJ/mol (51%) too low on average. No molecule tested an oxidation, fluoride's attack on Si, or any bond of Si or Ge but Si–O, and nothing tested HfO₂, ZrO₂, a low-k film or any III–V compound but AlN. In our oxidations by peroxides, ωB97M-V is on average 14 kJ/mol (about 12% of the barrier) above CCSD(T) at 100 highest saddles whose O–O is over 1.7 Å, by up to 49, but on average level with it at 292 shorter ones. So a barrier with a long O–O is probably too high, and its choice between two mechanisms with unlike O–O lengths is unreliable. The products' complex is the lowest oxidised form that was found, which may lie further steps beyond the last saddle. In our own tests, three new searches in place of the one, with an earlier and less thorough way of following them up, moved 102 barriers by 4 kJ/mol (6%) on average, 13 of them by over 10, and by at most 26. Converging and vibrating the structures again in a triple-zeta basis on every atom moved 21 smaller cases' barriers by 1.2 kJ/mol (1.4%) on average, and by at most 4. The forces leave out the grid's response. Adding it, on a finer grid, moved 34 structures' free energies by 0.3 kJ/mol on average (0.4% of a typical barrier), and by at most 3.", "separate_reactants": {"about": "The zero of every level is the cluster alone at 1 mol/L, and the etchant together with its waters at 1 mol/L, each in the continuum.", "cluster": {"centre": "Si2", "centre's_charge": 2.04, "centre's_neighbours": [{"atoms": "Si2–C1", "group": "CH₃, which leaves", "length_ang": 1.815, "bond_order": 0.85, "charge": -0.97}, {"atoms": "Si2–F3", "group": "F", "length_ang": 1.599, "bond_order": 0.65, "charge": -0.57, "hydrogen_bonds_accepted": 0, "angle_from_the_leaving_atom": 113}, {"atoms": "Si2–F4", "group": "F", "length_ang": 1.599, "bond_order": 0.65, "charge": -0.57, "hydrogen_bonds_accepted": 0, "angle_from_the_leaving_atom": 113}, {"atoms": "Si2–F5", "group": "F", "length_ang": 1.599, "bond_order": 0.65, "charge": -0.57, "hydrogen_bonds_accepted": 0, "angle_from_the_leaving_atom": 113}], "highest_filled_eV": -12.514, "lowest_empty_eV": 0.85}, "etchant_with_its_waters": {"molecules": "H₂O₂ + 3 H₂O", "highest_filled_eV": -10.452}}, "mechanism": "oxidation in several steps", "lowest_path_found": [{"point": "the reactants' complex", "molecules": "SiCH₃F₃ + H₂O₂ + 3 H₂O", "free_energy_at_25_C_kJ_per_mol": {"ωB97M-V": 28.7, "PBE0-D3(BJ)": 31.3, "r²SCAN-D4": 27.1, "LC-ωPBE-D3(BJ)": 32.0, "CCSD(T)": 31.6, "ωB97M-V in C-PCM": 32.1}, "energy_without_thermal_terms_by_ωB97M-V_kJ_per_mol": -18.2, "centre": "Si2", "centre's_charge": 2.02, "centre's_neighbours": [{"atoms": "Si2–C5", "group": "CH₃, which leaves", "length_ang": 1.817, "bond_order": 0.85, "charge": -0.96}, {"atoms": "Si2–F1", "group": "F", "length_ang": 1.599, "bond_order": 0.65, "charge": -0.57, "hydrogen_bonds_accepted": 0, "angle_from_the_leaving_atom": 116}, {"atoms": "Si2–F3", "group": "F", "length_ang": 1.608, "bond_order": 0.64, "charge": -0.58, "hydrogen_bonds_accepted": 0, "angle_from_the_leaving_atom": 110}, {"atoms": "Si2–F4", "group": "F", "length_ang": 1.597, "bond_order": 0.65, "charge": -0.57, "hydrogen_bonds_accepted": 0, "angle_from_the_leaving_atom": 116}]}, {"point": "saddle 1", "what": "Between the two ends of its descents, Si2–O6 forms and H14 moves from O6 to O10.", "unstable_mode_per_cm": "281i", "that_mode_mostly_changes": ["O6–H14", "O10–H14"], "free_energy_at_25_C_kJ_per_mol": {"ωB97M-V": 51.3, "PBE0-D3(BJ)": 48.9, "r²SCAN-D4": 38.2, "LC-ωPBE-D3(BJ)": 51.1, "CCSD(T)": 62.1, "ωB97M-V in C-PCM": 58.6}, "energy_without_thermal_terms_by_ωB97M-V_kJ_per_mol": 0.2, "note": "By ωB97M-V, with the thermal terms, it lies under a neighbouring minimum, and so is no barrier from that side.", "centre": "Si2", "centre's_charge": 1.92, "centre's_neighbours": [{"atoms": "Si2–C5", "group": "CH₃, which leaves", "length_ang": 1.86, "bond_order": 0.78, "charge": -0.94}, {"atoms": "Si2–F1", "group": "F", "length_ang": 1.635, "bond_order": 0.61, "charge": -0.6, "hydrogen_bonds_accepted": 0, "angle_from_the_leaving_atom": 124}, {"atoms": "Si2–F3", "group": "F", "length_ang": 1.691, "bond_order": 0.53, "charge": -0.65, "hydrogen_bonds_accepted": 0, "angle_from_the_leaving_atom": 94}, {"atoms": "Si2–F4", "group": "F", "length_ang": 1.645, "bond_order": 0.59, "charge": -0.59, "hydrogen_bonds_accepted": 0, "angle_from_the_leaving_atom": 123}, {"atoms": "Si2–O6", "group": "O(O)", "length_ang": 1.878, "bond_order": 0.43, "charge": -0.46, "hydrogen_bonds_accepted": 1, "angle_from_the_leaving_atom": 88}], "other_changing_bonds": [{"atoms": "O6–H14", "length_ang": 1.265, "bond_order": 0.36}, {"atoms": "O10–H14", "length_ang": 1.154, "bond_order": 0.47}]}, {"point": "intermediate 1", "what": "an adduct", "molecules": "SiCH₄O₂F₃⁻ + H₃O⁺ + 2 H₂O", "free_energy_at_25_C_kJ_per_mol": {"ωB97M-V": 54.0, "PBE0-D3(BJ)": 52.4, "r²SCAN-D4": 41.4, "LC-ωPBE-D3(BJ)": 54.5, "CCSD(T)": 64.8, "ωB97M-V in C-PCM": 61.3}, "energy_without_thermal_terms_by_ωB97M-V_kJ_per_mol": 1.2, "centre": "Si2", "centre's_charge": 1.92, "centre's_neighbours": [{"atoms": "Si2–C5", "group": "CH₃, which leaves", "length_ang": 1.863, "bond_order": 0.78, "charge": -0.94}, {"atoms": "Si2–F1", "group": "F", "length_ang": 1.639, "bond_order": 0.6, "charge": -0.6, "hydrogen_bonds_accepted": 0, "angle_from_the_leaving_atom": 124}, {"atoms": "Si2–F3", "group": "F", "length_ang": 1.698, "bond_order": 0.52, "charge": -0.65, "hydrogen_bonds_accepted": 0, "angle_from_the_leaving_atom": 93}, {"atoms": "Si2–F4", "group": "F", "length_ang": 1.652, "bond_order": 0.58, "charge": -0.59, "hydrogen_bonds_accepted": 1, "angle_from_the_leaving_atom": 123}, {"atoms": "Si2–O6", "group": "O(O)", "length_ang": 1.846, "bond_order": 0.46, "charge": -0.49, "hydrogen_bonds_accepted": 1, "angle_from_the_leaving_atom": 89}], "imaginary_modes_counted_as_real_per_cm": ["9i"]}, {"point": "saddle 2", "what": "Between the two ends of its descents, C5–O7 forms, Si2–C5 breaks and O6–O7 breaks.", "unstable_mode_per_cm": "532i", "that_mode_mostly_changes": ["O6–O7", "C5–O7"], "free_energy_at_25_C_kJ_per_mol": {"ωB97M-V": 141.1, "PBE0-D3(BJ)": 122.5, "r²SCAN-D4": 79.5, "LC-ωPBE-D3(BJ)": 163.1, "CCSD(T)": 135.4, "ωB97M-V in C-PCM": 142.0}, "energy_without_thermal_terms_by_ωB97M-V_kJ_per_mol": 89.0, "centre": "Si2", "centre's_charge": 1.98, "centre's_neighbours": [{"atoms": "Si2–C5", "group": "CH₃, which leaves", "length_ang": 2.011, "bond_order": 0.52, "charge": -0.8}, {"atoms": "Si2–F1", "group": "F", "length_ang": 1.656, "bond_order": 0.57, "charge": -0.61, "hydrogen_bonds_accepted": 0, "angle_from_the_leaving_atom": 169}, {"atoms": "Si2–F3", "group": "F", "length_ang": 1.634, "bond_order": 0.59, "charge": -0.6, "hydrogen_bonds_accepted": 0, "angle_from_the_leaving_atom": 93}, {"atoms": "Si2–F4", "group": "F", "length_ang": 1.633, "bond_order": 0.59, "charge": -0.6, "hydrogen_bonds_accepted": 0, "angle_from_the_leaving_atom": 93}, {"atoms": "Si2–O7", "group": "O(O)", "length_ang": 1.673, "bond_order": 0.66, "charge": -0.52, "hydrogen_bonds_accepted": 0, "angle_from_the_leaving_atom": 74}], "other_changing_bonds": [{"atoms": "C5–O7", "length_ang": 2.224, "bond_order": 0.26}, {"atoms": "O6–O7", "length_ang": 1.716, "bond_order": 0.65}]}, {"point": "the products' complex", "molecules": "SiH₂O₂F₃⁻ + CH₄O + H₃O⁺ + H₂O", "free_energy_at_25_C_kJ_per_mol": {"ωB97M-V": -307.0, "PBE0-D3(BJ)": -306.3, "r²SCAN-D4": -316.1, "LC-ωPBE-D3(BJ)": -311.3, "CCSD(T)": -304.0, "ωB97M-V in C-PCM": -304.9}, "energy_without_thermal_terms_by_ωB97M-V_kJ_per_mol": -370.9, "centre": "Si2", "centre's_charge": 2.01, "centre's_neighbours": [{"atoms": "Si2–C5", "group": "CH₃(O), which leaves", "length_ang": 4.484, "bond_order": 0, "charge": -0.22}, {"atoms": "Si2–F1", "group": "F", "length_ang": 1.686, "bond_order": 0.51, "charge": -0.65, "hydrogen_bonds_accepted": 0}, {"atoms": "Si2–F3", "group": "F", "length_ang": 1.642, "bond_order": 0.59, "charge": -0.61, "hydrogen_bonds_accepted": 0}, {"atoms": "Si2–F4", "group": "F", "length_ang": 1.71, "bond_order": 0.5, "charge": -0.66, "hydrogen_bonds_accepted": 0}, {"atoms": "Si2–O7", "group": "OH", "length_ang": 1.677, "bond_order": 0.68, "charge": -0.88, "hydrogen_bonds_accepted": 1}, {"atoms": "Si2–O8", "group": "OH", "length_ang": 1.679, "bond_order": 0.67, "charge": -0.87, "hydrogen_bonds_accepted": 1}], "imaginary_modes_counted_as_real_per_cm": ["8i"]}], "barrier": {"at_25_C_kJ_per_mol": {"ωB97M-V": 141.1, "PBE0-D3(BJ)": 122.5, "r²SCAN-D4": 79.5, "LC-ωPBE-D3(BJ)": 163.1, "CCSD(T)": 135.4, "ωB97M-V in C-PCM": 142.0}, "range_over_the_methods_kJ_per_mol": 83.6, "that_range_as_percent_of_ωB97M-V's_barrier": 59, "by_ωB97M-V_it_runs": "from the separate reactants to saddle 2", "its_parts_by_ωB97M-V_kJ_per_mol": {"energy_in_a_vacuum": 92.6, "the_continuum": -3.6, "zero_point_energy": 1.6, "thermal_enthalpy": -0.7, "minus_T_times_entropy": 51.2}, "the_same_rise_by_the_structures'_B3LYP-D4_kJ_per_mol": 116.8}, "rates": [{"celsius": 25, "barrier_by_ωB97M-V_kJ_per_mol": 141.1, "log10_of_the_rate_per_second_with_1_mol_per_L_of_etchant": {"ωB97M-V": -11.9, "PBE0-D3(BJ)": -8.7, "r²SCAN-D4": -1.1, "LC-ωPBE-D3(BJ)": -15.8, "CCSD(T)": -10.9, "ωB97M-V in C-PCM": -12.1}, "log10_of_the_dilute_rate_constant_from_the_separate_reactants_by_ωB97M-V_L_per_mol_s": -11.9}, {"celsius": 80, "barrier_by_ωB97M-V_kJ_per_mol": 151.1, "log10_of_the_rate_per_second_with_1_mol_per_L_of_etchant": {"ωB97M-V": -9.5, "PBE0-D3(BJ)": -6.7, "r²SCAN-D4": -0.4, "LC-ωPBE-D3(BJ)": -12.7, "CCSD(T)": -8.6, "ωB97M-V in C-PCM": -9.6}}], "net_reaction": {"about": "That bond's reaction with the neutral reagent, between separate molecules in the continuum with no explicit water, each at 1 mol/L but for water, which is pure. The path's own products may differ from these, as by taking up water. Against eight measured equilibria, ωB97M-V's net reactions are 28 kJ/mol (109%) too favourable for the four in which HF replaces a borate's OH, and 6 (47%) off on average for the rest.", "smiles": "C[Si](F)(F)F + OO >> CO[Si](F)(F)F + O", "free_energy_at_25_C_kJ_per_mol": {"ωB97M-V": -306.4, "PBE0-D3(BJ)": -300.3, "r²SCAN-D4": -303.6, "LC-ωPBE-D3(BJ)": -305.1, "CCSD(T)": -318.5, "ωB97M-V in C-PCM": -309.6}, "energy_without_thermal_terms_by_ωB97M-V_kJ_per_mol": -324.8}, "other_saddles_or_held_points": {"about": "These are the structures' own B3LYP-D4 energies, with no thermal terms, above the reactants' complex. None is on the paths above.", "list": [{"between": ["intermediate 1", "an adduct"], "is_a_saddle": true, "energy_kJ_per_mol": 58.6, "changing_bonds_ang": ["Si–O 2.97"]}, {"between": ["the products' complex", "an adduct"], "is_a_saddle": true, "energy_kJ_per_mol": 106.4, "changing_bonds_ang": ["Si–C 1.99", "C–O 2.26", "O–O 1.71"]}]}, "starts_in_the_search": 8508, "series": ["Si–CH₃, with OH or F on the centre, in which what changes is the number of F groups on the centre", "SiF₃ bound to an organic group, in which what changes is the group that leaves", "SiF₃ bound to a bridging C, in which what changes is the group that leaves", "SiF₃–CH₃ with each etchant"], "structures_ang": {"the separate cluster": ["C -0.373 -0.771 -0.523", "Si 0.302 0.623 0.422", "F 0.434 0.323 1.987", "F 1.766 1.061 -0.048", "F -0.587 1.948 0.321", "H 0.281 -1.651 -0.417", "H -0.444 -0.506 -1.590", "H -1.378 -1.027 -0.152"], "the reactants' complex": ["F 2.255 2.069 0.513", "Si 2.257 0.585 -0.084", "F 3.738 0.053 0.243", "F 1.328 -0.298 0.870", "C 1.913 0.450 -1.862", "O -1.536 1.307 -1.145", "O -0.564 1.795 -0.197", "O -1.580 0.896 2.123", "O -1.126 -1.355 -1.172", "O -1.459 -1.825 1.549", "H 2.697 0.977 -2.429", "H 1.925 -0.612 -2.156", "H 0.934 0.880 -2.111", "H -1.334 0.330 -1.196", "H -0.960 1.527 0.679", "H -1.598 -0.080 1.986", "H -2.503 1.147 2.278", "H -0.233 -1.622 -1.439", "H -1.196 -1.601 -0.221", "H -0.720 -2.262 2.002", "H -2.238 -2.359 1.770"], "saddle 1": ["F 1.518 2.511 -1.268", "Si 1.371 0.884 -1.212", "F 2.121 0.732 -2.720", "F -0.044 0.338 -1.849", "C 2.580 -0.233 -0.345", "O 0.479 1.103 0.427", "O -0.681 1.957 0.441", "O -2.557 0.237 -0.605", "O -2.160 -1.712 1.264", "O -0.001 -0.586 2.090", "H 2.497 -1.243 -0.780", "H 2.452 -0.309 0.742", "H 3.602 0.123 -0.554", "H 0.258 0.197 1.282", "H -1.402 1.372 0.089", "H -3.434 0.555 -0.872", "H -2.075 0.061 -1.431", "H -2.403 -1.091 0.534", "H -2.020 -2.572 0.838", "H 0.731 -1.223 2.149", "H -0.833 -1.100 1.782"], "intermediate 1": ["F 1.610 2.513 -1.236", "Si 1.407 0.886 -1.265", "F 2.191 0.805 -2.769", "F -0.003 0.420 -1.988", "C 2.580 -0.318 -0.461", "O 0.502 1.017 0.338", "O -0.633 1.910 0.369", "O -2.458 0.108 -0.667", "O -2.156 -1.667 1.362", "O 0.056 -0.668 2.068", "H 2.474 -1.297 -0.957", "H 2.436 -0.456 0.618", "H 3.613 0.021 -0.638", "H 0.277 0.074 1.306", "H -1.371 1.338 0.042", "H -3.313 0.378 -1.038", "H -1.873 -0.048 -1.430", "H -2.365 -1.114 0.568", "H -2.065 -2.577 1.036", "H -0.854 -1.114 1.821", "H -0.055 -0.210 2.920"], "saddle 2": ["F -2.146 1.787 0.663", "Si -0.790 1.546 1.582", "F -0.039 2.866 0.982", "F -1.558 1.906 2.977", "C 0.861 0.907 2.537", "O -1.561 -0.715 -0.113", "O -0.504 -0.012 1.041", "O -0.072 -2.734 -0.721", "O -0.827 0.586 -2.211", "O 1.339 -1.115 -2.478", "H 0.692 0.081 3.235", "H 1.724 0.713 1.892", "H 1.027 1.841 3.104", "H -1.342 -0.138 -0.934", "H 1.540 -1.460 -3.363", "H 0.530 -2.262 -1.345", "H -1.011 -1.564 -0.275", "H 0.005 0.086 -2.393", "H -0.549 1.500 -2.041", "H 0.497 -3.043 0.002", "H 2.185 -0.778 -2.142"], "the products' complex": ["F -1.587 -0.033 -0.648", "Si -1.069 -1.555 -1.154", "F -2.304 -1.621 -2.233", "F -0.553 -3.100 -1.676", "C 0.927 2.460 -1.137", "O 1.372 1.278 -0.458", "O -1.323 -2.130 0.401", "O 0.383 -0.871 -1.645", "O -0.989 -0.454 2.473", "O 0.830 1.211 1.939", "H -0.170 2.546 -1.102", "H 1.377 3.326 -0.633", "H 1.261 2.436 -2.185", "H 1.063 1.222 0.875", "H -1.120 -1.108 1.734", "H 1.007 0.467 -0.914", "H 1.027 -1.495 -2.011", "H 1.637 0.966 2.425", "H -0.775 -0.980 3.259", "H 0.096 0.496 2.155", "H -1.090 -3.061 0.534"]}, "run_times": ["search by a learned potential (OrbMol-v2) plus a model of solvation, 2 runs (13 to 21 atoms): 121 to 1,591 s each on 16 vCPUs (AMD EPYC, Intel Xeon).", "convergence of saddles, with the descents to their ends, by B3LYP-D4 in C-PCM water, in PySCF, 5 runs (21 atoms): 245 to 627 s each on 8 vCPUs (AMD EPYC).", "relaxation of the lowest candidates by B3LYP-D4 in C-PCM water, in PySCF, 4 runs (21 atoms): 229 to 259 s each on 8 vCPUs (AMD EPYC).", "vibrations by B3LYP-D4 in C-PCM water, in PySCF, 5 runs (21 atoms): 268 to 387 s each on 16 vCPUs (AMD EPYC, Intel Xeon).", "def2-TZVPD single points in PySCF, in four functionals in SMD water, and in ωB97M-V also in C-PCM and a vacuum, 11 runs (3 to 21 atoms): 18 to 598 s each on 4 vCPUs (AMD EPYC, Intel Xeon).", "search by a learned potential (OrbMol-v2) plus a model of solvation, 4 runs (3 to 9 atoms): 10 to 60 s each on 4 vCPUs (AMD EPYC, Intel Xeon).", "relaxation of the lowest candidates by B3LYP-D4 in C-PCM water, in PySCF, 5 runs (3 to 13 atoms): 17 to 130 s each on 4 vCPUs (AMD EPYC).", "vibrations by B3LYP-D4 in C-PCM water, in PySCF, 5 runs (3 to 13 atoms): 7 to 184 s each on 4 vCPUs (AMD EPYC, Intel Xeon)."]}